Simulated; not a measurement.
{"formula": "InSb", "space_group": "F-43m", "property": "sound speeds, the Debye temperature, and rough estimates of the thermal conductivity", "method": {"name": "Christoffel's equation for sound, starting from the crystal as relaxed in revPBE", "program": "dft", "run_in": "revPBE", "by_quantity": ["Debye temperature, longitudinal speed of sound, transverse speed of sound: revPBE, from the elastic constants"], "in_general": "The elastic constants, from strained cells in the ground state's own method, give the speeds and the Debye temperature. Cahill's model gives the conductivity of a glass, and Slack's formula a rough one for the crystal, with no scattering calculated and the anharmonicity guessed from Poisson's ratio. In our test on 51 measured crystals, with r²SCAN's elastic constants, Slack's was typically off by a factor of 2.6, either way. The ground state's own program gives the stresses. Our own scripts fit the elastic constants to them, and apply the published formulas."}, "values": {"longitudinal_sound_speed_of_a_polycrystal_in_km/s": 3.35, "shear_sound_speed_of_a_polycrystal_in_km/s": 1.91, "Debye_mean_of_the_sound_speeds_in_km/s": 2.1, "highest_sound_speed_in_any_direction_in_km/s": 3.56, "lowest_sound_speed_in_any_direction_in_km/s": 1.57, "acoustic_impedance_of_a_polycrystal_in_MRayl": 17.6, "Debye_temperature_from_the_elastic_constants_in_K": 187, "least_lattice_thermal_conductivity_at_300_K_by_Cahill's_model_in_W/(m_K)": 0.35, "lattice_thermal_conductivity_at_300_K_by_Slack's_formula_in_W/(m_K)": null}, "structure": {"cell": {"a": 6.694}, "sites": [["In", "4a", 0, 0, 0], ["Sb", "4c", 0.25, 0.25, 0.25]], "relaxed_in": "revPBE", "starting_structure": "a measured one from the Crystallography Open Database"}, "notes_on_the_results": {"notes": ["Sound, from the elastic constants by the DFT code's revPBE: in a polycrystal 3.35 km/s lengthwise and 1.91 in shear, from a bulk modulus of 33.5 GPa, a shear modulus of 19.0 GPa and a density of 5.24 g/cm³. Its acoustic impedance is 17.6 MRayl.", "The three waves' speeds in km/s are 3.11, 2.17 and 2.17 along a. Over all directions they range from 1.57 to 3.56.", "Debye temperature: 187 K, from a mean speed of 2.10 km/s, which is over the single crystal's directions and weights the slowest waves most.", "Cahill's model gives 0.35 W/(m K) at 300 K for the conductivity that its lattice would have as a glass, which is roughly the least that it could have.", "In revPBE it is a metal, whose electrons carry and scatter heat, so Slack's estimate is left out."]}, "run_times": {"this_calculation": ["revPBE relaxation in a fixed cell for the elastic constants, 2 runs (2 atoms, 17×17×17 k-mesh, 3 steps): 25 to 69 s each on 16 vCPUs (Intel Xeon)."]}}